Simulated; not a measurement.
{"formula": "Sr2LaAu", "space_group": "Amm2", "property": "Bader charges", "method": {"name": "r²SCAN, with Bader's analysis of the density", "program": "our DFT code", "known_error": "In our tests on over 100 crystals, our DFT code's and VASP's mean charges of an element differed by 0.01 e in the median, and by about 0.3 e at most, in perchlorates, where our DFT code's match a calculation with all the electrons."}, "notes": ["A Bader charge is not an oxidation state: in a salt it's usually smaller, and in an alloy it also counts how the atoms share the space.", "Our own script averages the atoms' charges, and gives any maximum of the density on a bond between two like atoms of a non-metal or metalloid to those atoms.", "Electrons between the atoms, as in an electride, count as an atom's unless the density has a maximum there.", "The values leave out spin–orbit coupling."], "structure": {"cell": {"a": 4.081, "b": 4.22, "c": 19.655}, "sites": [["Sr", "2a", 0, 0, 0], ["Sr", "2b", 0.5, 0, 0.3263], ["La", "2a", 0, 0, 0.6753], ["Au", "2b", 0.5, 0, 0.1295]], "relaxed_in": "r²SCAN", "starting_structure": "a calculated one from the Alexandria database"}, "values": {"mean_charges_e": {"Sr": 0.67, "La": 0.65, "Au": -1.99}, "mean_basin_volumes_Å3": {"Sr": 41.4, "La": 42.0, "Au": 44.6}}, "ground_state": {"method": "r²SCAN", "program": "our DFT code", "energy_above_hull_meV_per_atom": 89, "magnetic_order": "none"}, "run_times": {"this_property": ["Our DFT code, r²SCAN single point with Bader charges (4 atoms, 1,404 k-points): 97 s on 4 vCPUs (Intel Xeon)."]}}